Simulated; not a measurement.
{"formula": "CoPt3", "space_group": "C2/m", "property": "optical response and colour of a metal", "method": {"name": "r²SCAN", "program": "dft", "known_error": "In our tests on 21 metals, its reflectance near 633 nm missed the measured one by 4 percentage points in the median, but by 19 to 28 in copper, TiN and AuAl₂, and in an earlier test by 38 in VN."}, "notes": ["The spectrum is that of independent particles, without local fields or spin–orbit coupling. The free electrons' damping isn't calculated, but taken as 0.1 eV. The transitions between bands are smeared by 0.1 eV, and their lifetimes, which would smooth peaks and dips, are left out.", "A reflectance is a flat surface's at normal incidence, and the colour is that of its mirror reflection in daylight. They and ε are means over polarisations. The film is free-standing and has that mean ε, and the sunlight is AM1.5G. The sphere is far smaller than the wavelength, and a value for a range is a mean over photon energy.", "These are the figures of the magnetic order that is given, and can change much with that order. The plasma energy and colour can be far off if the moments are false.", "The lowest plasmon is taken as the first energy at which ε₁ rises through zero with an ε₂ under 2, or under 5 if that zero is sharp.", "The remaining notes are on the crystal's structure and ground state.", "r²SCAN puts the magnetic metals Cr, Fe and Co too low in energy beside many of their compounds, so one that has been made can seem unstable, most of all where that element is among its competing phases.", "r²SCAN can give a metal moments that are too large, or that the real one lacks, and can choose the wrong order."], "structure": {"cell": {"a": 9.093, "b": 2.738, "c": 4.732, "beta": 100.57}, "sites": [["Co", "2a", 0, 0, 0], ["Pt", "2d", 0, 0.5, 0.5], ["Pt", "4i", 0.255, 0, 0.7556]], "relaxed_in": "r²SCAN", "starting_structure": "a calculated one from the Alexandria database"}, "values": {"unscreened_plasma_energy_of_free_electrons_eV": 5.96, "least_unscreened_plasma_energy_over_polarisations_eV": 4.88, "polarisation_of_plasmon_and_onset": "in the direction in which the crystal conducts best", "lowest_plasmon_eV": null, "interband_onset_eV": null, "reflectance_percent": {"450 nm": 66, "550 nm": 68, "633 nm": 71, "650 nm": 72}, "permittivity_at_633_nm": {"ε1": -17, "ε2": 25}, "interband_ε2": {"0.5 eV": 115, "0.75 eV": 69, "1 eV": 59, "1.25 eV": 48, "1.5 eV": 36, "2 eV": 24, "3 eV": 13, "5 eV": 5.4}, "plasmonic_quality_−ε1/ε2_at_633_nm": 0.66, "colour_CIELAB": {"L*": 86, "a*": 1, "b*": 3, "C*": 3}, "sunlight_absorbed_by_an_opaque_piece_percent": 27, "daylight_through_a_10_nm_film_percent": 18, "width_of_hyperbolic_range_eV": 0.0, "absorption_of_a_small_sphere_in_water_um2_per_um3": {"400 to 700 nm": 12, "700 to 1350 nm": 2.8}, "mean_interband_ε2_from_800_to_2500_nm": 61}, "ground_state": {"method": "r²SCAN", "program": "dft", "energy_above_hull_meV_per_atom": 52, "magnetic_order": "ferromagnetic"}, "notes_on_the_results": {"notes": ["The free electrons' plasma energy is 5.96 eV (7.2 along b, 5.6 along c and 4.9 perpendicular to the bc plane). The plasmon is given for light polarised in the direction in which the crystal conducts best. That polarisation's ε₁ first rises through zero at 6.35 eV, but with an ε₂ of 3.6 that is too damped to count as a plasmon. With such a loss a zero counts only if its width is under a fifth of its energy, and this one's width is 2.57 eV. That polarisation has no plasmon up to 24 eV.", "For light polarised in the direction in which the crystal conducts best, the ε₂ of the transitions between bands is already over 1 at 0.3 eV, the lowest energy that is looked at, so no onset is given.", "At 633 nm, depending on the polarisation, the reflectance runs from 68 to 76%, a contrast of 8 points.", "The absorption of a small sphere of it in water has no strong, clear peak between 0.5 and 5 eV, but rises to 98 μm² per μm³ by 5 eV. The sphere's plasmon needs ε₁ near −3.5 and a small ε₂.", "From 6.32 eV to 6.42 eV, ε₁ is negative for one polarisation and positive for another. But to count as hyperbolic it has to be larger in size than ε₂ in both, and no such range is 0.05 eV wide. Within that stretch it comes nearest at 6.38 eV, where ε is −0.11 + 3.7i perpendicular to the bc plane and 0.10 + 4.0i along c.", "The remaining notes are on the crystal's structure and ground state.", "The crystal lies 52 meV per atom above another structure of this formula, a measured one (COD 1524398) in space group Pm-3m."]}, "run_times": {"this_property": ["r²SCAN single point with independent-particle optics (4 atoms, 3,456 k-points, 78 bands, k·p interpolation between the k-points, spin-polarised): 98 s on 16 vCPUs (AMD EPYC)."]}}